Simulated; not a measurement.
{"formula": "Ta3V3C", "space_group": "Fd-3m", "property": "orbital make-up of the electronic states", "method": {"name": "r²SCAN, with Löwdin's projections of the states", "program": "our DFT code", "known_error": "In our tests on 61 crystals, our DFT code and VASP agreed within 0.05 eV on a centre and 1 point on a share nine times in ten, but another choice of orbitals often changes a share by 10 to 60% of itself, and typically moves a centre by 0.1 eV, or by 0.3 for an early metal's d and 0.7 for a metal's p."}, "notes": ["Our DFT code projects the states on free atoms' orbitals, made orthogonal by Löwdin's method, and our own script averages over energy, so counts and shares are approximate.", "A shell's centre is the mean energy of the middle 80% of its filled states, over all its element's atoms, and its marks are the means around their 10% and 90% points. Its count includes its share of the bonds, so a formally empty shell has one too.", "Energies are from the Fermi level, and states are counted down to −17 eV. A shell may have gaps between its marks, so its centre is a mean and needn't be a level. Weight in a distant band can pull a mark far out, and the centre too.", "Densities of states are of both spins, and are converged to about 5%, except beside narrow peaks and in dips. Those at the Fermi level are averaged over about 0.1 eV, so beside a steep edge they take in its tail.", "The rest of the states lies in shells that aren't named, such as most elements' outer s, or in no orbital, as between the atoms. Most metals' empty p shells aren't projected on, so their neighbours' counts and shares take in part of that weight.", "These states are calculated without spin–orbit coupling, which would split Ta 5d."], "values": {"filled_shells": {"Ta 5d": {"electrons_per_atom": 3.9, "centre_eV": -2.4, "lower_mark_eV": -5.9, "upper_mark_eV": -0.7}, "V 3d": {"electrons_per_atom": 4.0, "centre_eV": -1.51, "lower_mark_eV": -3.0, "upper_mark_eV": -0.5}, "C 2p": {"electrons_per_atom": 3.3, "centre_eV": -4.41, "lower_mark_eV": -6.2, "upper_mark_eV": -2.1}}, "states_at_the_fermi_level_per_eV_per_atom": 0.85, "mean_states_per_eV_per_atom_in_ranges_from_the_fermi_level": {"−1.5 to 0 eV": 1.09, "−0.3 to 0 eV": 0.52, "0 to 0.3 eV": 0.98, "0 to 1.5 eV": 0.72}, "shares_at_the_fermi_level_percent": {"V 3d": 55, "Ta 5d": 31, "C 2p": 3, "the rest": 11}, "states_at_the_fermi_level_per_eV_per_atom_of_its_element": {"Ta 5d": 0.6, "V 3d": 1.09, "C 2p": 0.18}}, "structure": {"origin_choice": 2, "cell": {"a": 11.684}, "sites": [["Ta", "48f", 0.4356, 0.125, 0.125], ["V", "16c", 0, 0, 0], ["V", "32e", 0.2054, 0.2054, 0.2054], ["C", "16d", 0.5, 0.5, 0.5]], "relaxed_in": "r²SCAN", "starting_structure": "a calculated one from the Alexandria database"}, "ground_state": {"method": "r²SCAN", "program": "our DFT code", "energy_above_hull_meV_per_atom": 22, "magnetic_order": "none"}, "notes_on_the_results": {"notes": ["Within 1.5 eV of the Fermi level the density of states, per eV and atom and averaged over about 0.1 eV, is highest (1.79) at −0.85 eV. It stays above half of that from −1.23 to −0.48 eV. Within 1.5 eV of the Fermi level it is lowest (0.055) at +0.65 eV."]}, "run_times": {"this_property": ["Our DFT code, r²SCAN single point with density of states (28 atoms, 6×6×6 k-mesh, 10×10×10 k-mesh for the density of states): 41 s on 16 vCPUs (AMD EPYC)."]}}